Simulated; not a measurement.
{"formula": "Ba4O3", "space_group": "P-43m", "property": "piezoelectric response", "method": {"name": "r²SCAN+rVV10, from the Berry phases and stresses of strained cells, the Born charges and the vibrations at Γ, at 0 K, with the response to a field in r²SCAN", "program": "dft", "known_error": "In our tests of r²SCAN on three crystals like wurtzite, d₃₃ was 2 to 20% from the measured one, and a soft crystal's coefficients, or those whose electrons' and atoms' parts largely cancel, can be much further off."}, "notes": ["The coefficients are the independent ones of one domain, in Voigt's notation, with x along a and y in the plane of a and b. e is for a held strain, and d for a free crystal. Both change sign in the inverted crystal."], "caution": "Some of these results are doubtful; see the notes after them.", "structure": {"cell": {"a": 6.029}, "sites": [["Ba", "4e", 0.2673, 0.2673, 0.2673], ["O", "3c", 0, 0.5, 0.5]], "relaxed_in": "r²SCAN+rVV10", "starting_structure": "a calculated one from the Alexandria database"}, "values": {"largest_longitudinal_e_C_per_m2": 0.11, "largest_longitudinal_d_pC_per_N": 4.1, "largest_shear_d_pC_per_N": 7.1, "size_of_hydrostatic_d_pC_per_N": 0.0, "largest_longitudinal_g_mV_m_per_N": 21.4, "largest_thickness_coupling_k2_percent": 0.1, "largest_shear_thickness_coupling_k2_percent": 0.3, "largest_clamped_film_e31f_C_per_m2": 0.11, "largest_harvesting_figure_GPa": 0.06, "e_C_per_m2": {"e14": -0.09}, "d_pC_per_N": {"d14": -7.1}, "elastic_constants_GPa": {"C11": 42.9, "C12": 31.5, "C44": 12.9}}, "ground_state": {"method": "r²SCAN+rVV10", "program": "dft", "energy_above_hull_meV_per_atom": 123, "magnetic_order": "none"}, "notes_on_the_results": {"notes": ["The longitudinal e is largest in size along [111], at −0.11 C/m². Of that, +0.56 comes from the electrons with the atoms held, and −0.67 from the atoms' shifts.", "A plate's most nearly longitudinal thickness vibration has a coupling k² of up to 0.1%, with the plate's normal along [111]. Along it, the static permittivity with the cell held is 21.6, and the stiffness against stretching is 52 GPa. A shear thickness vibration's k² is up to 0.3%, with the normal along [110]. Its motion is along (x, y, z) = (0.00, 0.00, 1.00), with an e of 0.09 C/m² in size and a stiffness at zero field of 12.9 GPa. The static permittivity along that normal is 21.6.", "In a film that its substrate holds in the plane, the transverse coefficient e₃₁,f, which is the charge on its faces for a stretch in the plane, is up to 0.11 C/m² in size, with the film's normal along [111]. With that normal, e₃₁,f is +0.11 C/m² for any stretch in the plane. Of the +0.11, −0.56 comes from the electrons with the atoms held, and +0.67 from the atoms' shifts. The harvesting figure e₃₁,f²/ε is up to 0.06 GPa, with the normal along [111], where the film's relative permittivity is 21.6.", "In size, the largest longitudinal d is 4.1 pC/N, along [111]. The largest voltage coefficient g of a plate with electrodes on its faces, which is d over the free crystal's permittivity, both along its normal, is 21.4 mV m/N, along [111]. The largest shear coefficient of any cut is 7.1 pC/N in size, with the field along [001], and the shear in the plane normal to the field. The crystal isn't polar, so an equal pressure on all sides gives no polarisation.", "The electrons' and the atoms' parts largely cancel, so e and the figures that follow from it are rough.", "The remaining notes are on the crystal's structure and ground state.", "Another structure of this formula, one from Alexandria in space group R-3m, lies 79 meV per atom below the crystal.", "In r²SCAN+rVV10, a gap as narrow as this crystal's is often half the real one, or less."]}, "run_times": {"this_property": ["r²SCAN+rVV10 finite-difference Γ-point phonons with their ground state (7 atoms, 256 k-points): 28 s on 16 vCPUs (AMD EPYC).", "r²SCAN DFPT permittivity and Born charges with their ground state (7 atoms, 256 k-points, 11×11×11 k-mesh for the density and further k-points of its own for the field's response): 38 s on 16 vCPUs (AMD EPYC).", "r²SCAN+rVV10 single point with Berry-phase polarisation (7 atoms, 8×8×8 k-mesh): 14 s on 4 vCPUs (AMD EPYC).", "r²SCAN+rVV10 single point with Berry-phase polarisation, 2 runs (7 atoms, 8×8×8 k-mesh): 10 to 13 s each on 16 vCPUs (AMD EPYC).", "Together these used 25 vCPU-minutes."]}}